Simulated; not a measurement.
{"formula": "LiCO2Br", "space_group": "Pmmn", "property": "Bader charges", "method": {"name": "r²SCAN+rVV10, with Bader's analysis of the density", "program": "our DFT code", "known_error": "In our tests on over 100 crystals, our DFT code's and VASP's mean charges of an element differed by 0.01 e in the median, and by about 0.3 e at most, in perchlorates, where our DFT code's match a calculation with all the electrons."}, "notes": ["A Bader charge is not an oxidation state: in a salt it's usually smaller, and in an alloy it also counts how the atoms share the space.", "Our own script averages the atoms' charges, and gives any maximum of the density on a bond between two like atoms of a non-metal or metalloid to those atoms.", "The remaining notes are on the crystal's structure and ground state.", "The gap in r²SCAN+rVV10 is typically 20 to 30% too narrow, by our tests."], "values": {"mean_charges_e": {"Li": 0.92, "C": 2.4, "O": -1.23, "Br": -0.86}, "mean_basin_volumes_Å3": {"Li": 3.9, "C": 4.7, "O": 17.5, "Br": 41.0}}, "structure": {"origin_choice": 2, "cell": {"a": 4.983, "b": 5.242, "c": 6.595}, "sites": [["Li", "2a", 0.25, 0.25, 0.1072], ["C", "2b", 0.25, 0.75, 0.6142], ["O", "4f", 0.5173, 0.25, 0.3862], ["Br", "2b", 0.25, 0.75, 0.0997]], "relaxed_in": "r²SCAN+rVV10", "starting_structure": "a calculated one from the Alexandria database"}, "ground_state": {"method": "r²SCAN+rVV10", "program": "our DFT code", "energy_above_hull_meV_per_atom": 47, "magnetic_order": "none"}, "notes_on_the_results": {"notes": ["The remaining notes are on the crystal's structure and ground state.", "The crystal's relaxation began in space group P2_1/m with 10 atoms in the primitive cell, and ended within 0.03 Å of the higher symmetry of space group Pmmn."]}, "run_times": {"this_property": ["Our DFT code, r²SCAN+rVV10 single point with Bader charges (10 atoms, 200 k-points): 20 s on 4 vCPUs (Intel Xeon)."]}}